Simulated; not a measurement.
{"formula": "Ag2S", "space_group": "P2_12_12_1", "property": "electric field gradients and quadrupole couplings", "method": {"name": "r²SCAN", "program": "dft", "known_error": "In our tests on 74 crystals, 83 quadrupole couplings of various elements lay typically 10% from the measured ones, and within 25% four times in five, though small ones can be far off."}, "notes": ["The gradients are for atoms at rest. Vzz is the tensor's principal value of largest size. A coupling is the size of eQVzz/h, for the isotope's tabulated quadrupole moment Q (Stone, IAEA, INDC(NDS)-0833, 2021). A site's number counts its element's sites in the structure's order.", "The remaining notes are on the crystal's structure and ground state.", "A real form can lie above another if it is made at high pressure or temperature. DFT can also misrank two forms, as r²SCAN puts rutile above anatase, and hcp Co above bcc.", "r²SCAN puts Cu's and Ag's filled d levels too high, so such a compound's gap is typically 0.6 to 1.1 eV too narrow, and can close."], "caution": "Some of these results are doubtful; see the notes after them.", "structure": {"cell": {"a": 4.327, "b": 6.922, "c": 7.329}, "sites": [["Ag", "4a", 0.0104, 0.2264, 0.3576], ["Ag", "4a", 0.1538, 0.6115, 0.5451], ["S", "4a", 0.122, 0.9961, 0.6562]], "relaxed_in": "r²SCAN", "starting_structure": "a calculated one from the Materials Project"}, "values": {"sites": {"Ag1": {"Vzz_1e21_V_per_m2": -8.07, "asymmetry": 0.99}, "Ag2": {"Vzz_1e21_V_per_m2": -5.94, "asymmetry": 0.4}, "S": {"Vzz_1e21_V_per_m2": -2.88, "asymmetry": 0.75, "Vzz_axis": "at 78° to its shortest bond (to Ag)", "isotope": "33S", "quadrupole_coupling_size_MHz": 4.83, "highest_NQR_line_MHz": 2.63}}}, "ground_state": {"method": "r²SCAN", "program": "dft", "energy_above_hull_meV_per_atom": 21, "magnetic_order": "none"}, "notes_on_the_results": {"notes": ["By Löwdin's projections, S's p orbital along the axis of Vzz holds 1.68 electrons, and the two across it 1.63 each on average. These counts move charge from anions to cations, so they compare only between sites with like neighbours, and to about 0.03 electron. In our tests an imbalance of under 0.2 electron followed the gradient poorly.", "At Ag1 and Ag2, a coarser mesh of k-points may change the gradient by up to a quarter, or by 0.04 × 10²¹ V/m² where it is small.", "Where the asymmetry is near 1, Vzz's sign and axis say little.", "The remaining notes are on the crystal's structure and ground state.", "The crystal lies 21 meV per atom above another structure of this formula, one from the Materials Project in space group Cmcm."]}, "run_times": {"this_property": ["r²SCAN single point with electric field gradients (12 atoms, 882 k-points): 22 s on 16 vCPUs (AMD EPYC).", "r²SCAN single point with electric field gradients (12 atoms, 400 k-points): 66 s on 4 vCPUs (Intel Xeon).", "r²SCAN single point (12 atoms, 400 k-points): 1.8 min on 4 vCPUs (Intel Xeon).", "Together these used 17 vCPU-minutes."]}}